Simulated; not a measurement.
{"formula": "Ag2ZnFeF7", "space_group": "Imma", "property": "altermagnetism and spin splitting", "method": {"name": "r²SCAN+U (U = 2.5 eV on Fe)", "program": "dft", "known_error": "Its classing of a given order agreed with a second analysis for all 137 antiferromagnets in our tests, and r²SCAN overstated the largest splitting by 40% in the one metal that we set against photoemission (Yang et al., arXiv:2405.12575)."}, "notes": ["The remaining notes are on the crystal's structure and ground state.", "In our tests on five chlorides and bromides, the gap in r²SCAN with a U was up to 1.5 eV too narrow. We have tested no fluoride, whose gap may be several eV too narrow.", "r²SCAN+U can choose the wrong magnetic order, or give one to a crystal that really has none."], "values": {"is_altermagnet": true, "largest_spin_moment_within_a_sphere_μB": 4.06, "wave_type": "d", "mean_splitting_in_the_top_1_eV_of_filled_states_eV": 0.004, "mean_splitting_in_the_bottom_1_eV_of_empty_states_eV": 0.005, "largest_splitting_in_those_filled_states_eV": 0.032, "is_clearly_below_other_sorts_of_order": true, "best_other_order_less_best_altermagnet_meV_per_magnetic_atom": 0.5}, "structure": {"cell": {"a": 7.467, "b": 10.398, "c": 7.572}, "sites": [["Ag", "4a", 0, 0, 0], ["Ag", "4c", 0.25, 0.25, 0.25], ["Zn", "4b", 0, 0, 0.5], ["Fe", "4d", 0.25, 0.25, 0.75], ["F", "4e", 0, 0.25, 0.8297], ["F", "8h", 0, 0.0965, 0.2723], ["F", "16j", 0.2012, 0.1205, 0.5759]], "relaxed_in": "r²SCAN+U (U = 2.5 eV on Fe)", "starting_structure": "a guess, made by putting other elements into another crystal's structure, and relaxing or resizing it with learned potentials"}, "ground_state": {"method": "r²SCAN+U", "program": "dft", "energy_above_hull_meV_per_atom": 9, "magnetic_order": "antiferromagnetic"}, "notes_on_the_results": {"notes": ["In the calculated order, spins are opposed in all of the Fe–Fe pairs at 3.73 Å. The real crystal's pattern can be another.", "It is an altermagnet, of d-wave type. No translation or inversion takes one spin's atoms to the other's, but a twofold rotation does. So the two spins' bands are split, with a sign that changes across two surfaces through Γ. Of the orders that were searched, the best that isn't an altermagnet lies 0.5 meV per Fe higher. That compares the best order of each sort on the structure and k-points of the search's rougher runs, and so leaves out what each gains by relaxing. An order that alternates from cell to cell is no altermagnet. For each of the 4 distinct ways to double the cell, the one that is most like this order was also run, with no atom moved from this order's own relaxed structure. The lowest of those, which alternates across the (011) planes, lies 0.5 meV per Fe higher. The energy that is given for the best other order counts the lowest of the doubled cells too.", "The splittings leave out spin–orbit coupling, and are between each band and the same band of the other spin at its k-point. A mean splitting is over a mesh of 251 k-points that is skewed to keep off the planes where symmetry allows no splitting. The largest splitting found in the top 1 eV of the filled states is 0.032 eV, between −0.05 and −0.02 eV from the valence top, at the zone-boundary point k = (0.5, 0, 0.5). Bands are paired in order of energy, which understates a splitting where they cross. Here k is in the reciprocal axes of the conventional cell."]}, "run_times": {"this_property": ["r²SCAN+U single point with band energies (22 atoms, 5×5×5 k-mesh, bands at 125 k-points, spin-polarised): 40 s on 16 vCPUs (AMD EPYC).", "r²SCAN+U single point, 5 runs (spin-polarised): from 14 s (22 atoms, 4×4×4 k-mesh) to 37 s (44 atoms, 32 k-points) on 16 vCPUs (AMD EPYC), summing to 2.2 min.", "Together these used 46 vCPU-minutes."]}}